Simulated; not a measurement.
{"formula": "In2GeI8", "space_group": "C2/m", "property": "electric field gradients and quadrupole couplings", "method": {"name": "r²SCAN+rVV10", "program": "dft", "known_error": "In our tests on 74 crystals, 83 quadrupole couplings of various elements lay typically 10% from the measured ones, and within 25% four times in five, though small ones can be far off."}, "notes": ["The gradients are for atoms at rest. Vzz is the tensor's principal value of largest size. A coupling is the size of eQVzz/h, for the isotope's tabulated quadrupole moment Q (Stone, IAEA, INDC(NDS)-0833, 2021). A site's number counts its element's sites in the structure's order.", "Spin–orbit coupling is left out, which can move the gradients at and beside In and I. In our tests it moved some heavy elements' by next to nothing, and Bi's in Bi₂Se₃ by over half.", "The remaining notes are on the crystal's structure and ground state.", "The gap of a halide in r²SCAN+rVV10 is typically 25 to 35% too narrow, by our tests."], "caution": "Some of these results are doubtful; see the notes after them.", "structure": {"cell": {"a": 15.064, "b": 8.604, "c": 7.043, "beta": 91.36}, "sites": [["In", "4i", 0.1718, 0, 0.6088], ["Ge", "2a", 0, 0, 0], ["I", "4i", 0.1761, 0, 0.2193], ["I", "4i", 0.3415, 0, 0.7348], ["I", "8j", 0.0767, 0.2475, 0.7532]], "relaxed_in": "r²SCAN+rVV10", "starting_structure": "a calculated one from the Open Quantum Materials Database"}, "values": {"sites": {"In": {"Vzz_1e21_V_per_m2": -4.96, "asymmetry": 0.91, "isotope": "115In", "quadrupole_coupling_size_MHz": 92.6, "highest_NQR_line_MHz": 14.3}, "Ge": {"Vzz_1e21_V_per_m2": 2.15, "asymmetry": 0.32, "isotope": "73Ge", "quadrupole_coupling_size_MHz": 10.2, "highest_NQR_line_MHz": 1.68}, "I1": {"Vzz_1e21_V_per_m2": 53.1, "asymmetry": 0.7, "Vzz_axis": "towards a neighbouring In", "isotope": "127I", "quadrupole_coupling_size_MHz": 883, "highest_NQR_line_MHz": 246}, "I2": {"Vzz_1e21_V_per_m2": 66.6, "asymmetry": 0.02, "Vzz_axis": "towards a neighbouring In", "isotope": "127I", "quadrupole_coupling_size_MHz": 1108, "highest_NQR_line_MHz": 332}, "I3": {"Vzz_1e21_V_per_m2": -44.6, "asymmetry": 0.9, "Vzz_axis": "at 89° to its shortest bond (to In)", "isotope": "127I", "quadrupole_coupling_size_MHz": 742, "highest_NQR_line_MHz": 200}}}, "ground_state": {"method": "r²SCAN+rVV10", "program": "dft", "energy_above_hull_meV_per_atom": 30, "magnetic_order": "none"}, "notes_on_the_results": {"notes": ["By Löwdin's projections, I1's p orbital along the axis of Vzz holds 1.48 electrons, and the two across it 1.84 each on average; I2's p orbital along the axis of Vzz holds 1.46 electrons, and the two across it 1.91 each on average; I3's p orbital along the axis of Vzz holds 1.92 electrons, and the two across it 1.61 each on average. These counts move charge from anions to cations, so they compare only between sites with like neighbours, and to about 0.03 electron. In our tests such counts followed large changes of a gradient, but not always those of about 10%.", "Where the asymmetry is near 1, Vzz's sign and axis say little.", "The remaining notes are on the crystal's structure and ground state.", "The crystal's relaxation moved far from the starting structure."]}, "run_times": {"this_property": ["r²SCAN+rVV10 single point with electric field gradients (11 atoms, 90 k-points): 18 s on 16 vCPUs (Intel Xeon).", "r²SCAN+rVV10 single point (11 atoms, 90 k-points): 21 s on 16 vCPUs (Intel Xeon).", "Together these used 10 vCPU-minutes."]}}